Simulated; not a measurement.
{"formula": "Sc2BiN", "space_group": "P4/nmm", "property": "optical response and colour of a metal", "method": {"name": "r²SCAN", "program": "dft", "known_error": "In our tests on 21 metals, its reflectance near 633 nm missed the measured one by 4 percentage points in the median, but by 19 to 28 in copper, TiN and AuAl₂, and in an earlier test by 38 in VN."}, "notes": ["The spectrum is that of independent particles, without local fields or spin–orbit coupling. The free electrons' damping isn't calculated, but taken as 0.1 eV. The transitions between bands are smeared by 0.1 eV, and their lifetimes, which would smooth peaks and dips, are left out.", "A reflectance is a flat surface's at normal incidence, and the colour is that of its mirror reflection in daylight. They and ε are means over polarisations. The film is free-standing and has that mean ε, and the sunlight is AM1.5G. The sphere is far smaller than the wavelength, and a value for a range is a mean over photon energy. The dip is the lowest clear local minimum from 390 to 750 nm, and its place is only rough.", "The lowest plasmon is taken as the first energy at which ε₁ rises through zero with an ε₂ under 2, or under 5 if that zero is sharp. The strongest peak of energy loss can lie far higher. Over 8 eV ε₁ often grazes zero, so the plasmon can be many eV wide, and another zero could have counted. Its energy hasn't been tested against measurement."], "caution": "The crystal's structure or ground state is in some doubt; see the notes after the results.", "values": {"unscreened_plasma_energy_of_free_electrons_eV": 1.6, "least_unscreened_plasma_energy_over_polarisations_eV": 1.46, "polarisation_of_plasmon_and_onset": "across c", "lowest_plasmon_eV": 15.05, "interband_onset_eV": null, "reflectance_percent": {"450 nm": 43, "550 nm": 42, "633 nm": 41, "650 nm": 40}, "permittivity_at_633_nm": {"ε1": 10, "ε2": 12}, "dip_in_reflectance": {"wavelength_nm": 690, "reflectance_percent": 40}, "interband_ε2": {"0.5 eV": 29, "0.75 eV": 17, "1 eV": 20, "1.25 eV": 15, "1.5 eV": 13, "2 eV": 12, "3 eV": 14, "5 eV": 8.6}, "colour_CIELAB": {"L*": 71, "a*": -1, "b*": -2, "C*": 2}, "sunlight_absorbed_by_an_opaque_piece_percent": 56, "daylight_through_a_10_nm_film_percent": 31, "width_of_hyperbolic_range_eV": 0.0, "absorption_of_a_small_sphere_in_water_um2_per_um3": {"400 to 700 nm": 12, "700 to 1350 nm": 5.5}, "mean_interband_ε2_from_800_to_2500_nm": 18}, "structure": {"origin_choice": 2, "cell": {"a": 4.248, "c": 8.611}, "sites": [["Sc", "2a", 0.75, 0.25, 0], ["Sc", "2c", 0.25, 0.25, 0.3071], ["Bi", "2c", 0.25, 0.25, 0.6756], ["N", "2c", 0.25, 0.25, 0.0686]], "relaxed_in": "r²SCAN", "starting_structure": "a calculated one from the Alexandria database"}, "ground_state": {"method": "r²SCAN", "program": "dft", "energy_above_hull_meV_per_atom": 76, "magnetic_order": "none"}, "notes_on_the_results": {"notes": ["The free electrons' plasma energy is 1.60 eV (1.7 across c and 1.5 along c). The plasmon is given for light polarised across c, where the crystal conducts best. That polarisation's ε₁ first rises through zero at 0.23 eV, but with an ε₂ of 63 that is too damped to count as a plasmon. The lowest zero that is sharp, or has little loss, is the plasmon at 15.05 eV.", "Up to 8 eV, the mean ε₂ of the transitions between bands has a local peak of 15 at 2.8 eV. For light polarised across c, the ε₂ of the transitions between bands is already over 1 at 0.3 eV, the lowest energy that is looked at, so no onset is given. A clear window, in which it stays under 1 just above the plasmon, is looked for only where the plasmon lies under 5 eV.", "The absorption of a small sphere of it in water has no strong, clear peak between 0.5 and 5 eV, but rises to 62 μm² per μm³ by 5 eV. The sphere's plasmon needs ε₁ near −3.5 and a small ε₂.", "From 5.20 eV to 6.23 eV, ε₁ is negative for one polarisation and positive for another, and that is the widest of several such stretches. But to count as hyperbolic it has to be larger in size than ε₂ in both, and no such range is 0.05 eV wide. Within that stretch it comes nearest at 5.44 eV, where ε is −2.1 + 6.4i across c and 1.5 + 5.3i along c.", "The remaining notes are on the crystal's structure and ground state.", "The ground state's bands, in r²SCAN, touch or overlap only slightly, and that functional can close a real gap."]}, "run_times": {"this_property": ["r²SCAN single point with independent-particle optics (8 atoms, 384 k-points, 192-point k-mesh for the optics, 109 bands, k·p interpolation between the k-points): 41 s on 4 vCPUs (AMD EPYC)."]}}